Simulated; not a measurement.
{"material": "ScRe₂ on 4H-SiC(0001)", "family": "contacts to silicon carbide", "design": {"semiconductor": "4H-SiC", "face": "(0001)", "contact": "ScRe2"}, "name": "ScRe₂ on 4H-SiC(0001)", "semiconductor": "4H-SiC", "semiconductor_face": "(0001)", "contact": "ScRe2", "contact_structure": "relaxed from COD 1522214", "contact_space_group": "P6_3/mmc", "spin": "none, so any magnetic order is left out", "terminating_element": null, "segregated_element": null, "method": "Periodic cells of alternating semiconductor and contact, each with two interfaces and its own orientation of the contact, which takes the strain. The learned potential PET-MAD chose each cell's endings and arrangement. Our DFT code then relaxed all but the semiconductor's middle in r²SCAN (PAW, 480 eV). A barrier joins r²SCAN's Fermi level to the bulk's HSE06 band edges through the electrostatic potential in that middle, with spin–orbit coupling in the valence edge. It is the named face's, and the interface energy is the mean of that face's and the opposite one's. The interface energy is against the bulk semiconductor and the strained contact, whose strain energy is the learned potential's, at the chemical potentials given, which are in the middle of any range that is left free, and against the pure element for any added atoms. That with no reservoir has each cell at the potentials that favour it least, of those that the two crystals allow. A relaxation has settled once its forces are under 0.12 eV/Å and the next step promises under 0.03 eV, or once they are under 0.35 eV/Å and two steps have gained under 0.03 eV.", "check_against_measurements": {"summary": "This method failed its comparison with measurements on such contacts. Against 8 published barriers of cleanly laid or reacted contacts on bare 6H-SiC, it was 0.39 eV off (root mean square), and 0.18 eV too high on average. Seven more, on oxygen-covered 3C-SiC, were 0.71 eV too low. Over all 15, the difference between two contacts was 0.51 eV off, which is worse than the 0.41 eV of predicting none, and had the right sign in only 12 of 23 pairs that differ by 0.2 eV or more. Most compounds, and interface energies, are unchecked. The calculated gaps are 0.11 to 0.14 eV under the measured ones in Hara's thesis (Kyoto University). So these values are this method's, and aren't known to be a real contact's.", "properties": {}}, "notes": ["with one cell, the barrier is that of the arrangement found, and another search could give a different one", "on this polar face the barrier is rough, as the potential's slope in the semiconductor's middle is followed in a straight line to the face", "every interface is clean and at 0 K; the search lets the outer 3 to 4 Å of each crystal mix, which for a reactive metal can take up most or all of the contact, as that may be only 11 Å thick", "the search is short and can miss the lowest arrangement, and the barriers have no image lowering or band bending", "the k-mesh is shifted to leave out the zone's centre, so states at a band's very edge aren't sampled; a negative barrier means that the Fermi level lies in the band, and its size is rough", "VASP supplied the band edges' small steps from the k-mesh to the true extrema, and the spin–orbit shift", "the search could add or remove outer atoms, so the element that meets the contact needn't be the one that usually ends this face"], "electron_barrier_eV": 0.86, "hole_barrier_eV": 2.28, "hse06_band_gap_eV": 3.14, "interface_energy_J_per_m2": 0.7, "interface_energy_with_no_reservoir_J_per_m2": 1.12, "values_are": "means over the cells", "cells_without_a_result": 0, "barrier_standard_error_eV": 0.27, "barrier_standard_error_is": "from the 0.27 eV by which such a contact's cells usually scatter", "chemical_potentials_against_the_elements_eV": {"Si": -0.36, "C": -0.36, "Sc": -0.59, "Re": -0.3}, "cells": [{"contact_face": "(0001)", "contact_strains_percent": [1.2, 1.2], "area_angstrom2": 24.6, "formula": "C27Re16Sc9Si29", "electron_barrier_eV": 0.86, "hole_barrier_eV": 2.28, "interface_energy_J_per_m2": 0.7, "rough_electron_barrier_at_the_opposite_face_eV": 1.56, "k_mesh": [6, 6, 1], "largest_force_eV_per_angstrom": 0.131, "relaxation_settled": true, "thickest_mixed_layer_angstrom": 0.0, "contact_atoms": 25, "contact_atoms_over_3.6_angstrom_from_the_semiconductors": 18, "structure_from_the_learned_potential": {"lattice_angstrom": [[0.0, 5.327, 0.0], [-4.614, -2.664, 0.0], [-1.53, -2.652, 41.536]], "species": ["Re", "Re", "Re", "Sc", "Si", "Si", "C", "C", "C", "Si", "Si", "Si", "C", "C", "C", "Si", "Si", "Si", "C", "C", "C", "Si", "Si", "Si", "C", "C", "C", "Si", "Si", "Si", "C", "C", "C", "Si", "Si", "Si", "C", "C", "C", "Si", "Si", "Si", "C", "C", "C", "Si", "Si", "Si", "C", "C", "C", "Si", "Si", "Si", "C", "C", "C", "Si", "Si", "Si", "Re", "Sc", "Sc", "Re", "Re", "Re", "Sc", "Re", "Sc", "Re", "Re", "Re", "Sc", "Re", "Sc", "Re", "Re", "Re", "Sc", "Re", "Sc"], "cartesian_positions_angstrom": [[-2.32, 1.312, -14.146], [-4.598, 0.001, -14.144], [-2.32, -1.318, -14.144], [-4.617, 2.661, -12.674], [-1.544, 2.658, -12.248], [-3.08, -0.002, -12.223], [-4.616, 2.662, -10.4], [-1.54, 2.661, -10.379], [-3.078, -0.002, -10.369], [-1.506, 4.456, -9.766], [-3.111, 1.794, -9.766], [-4.618, -0.929, -9.766], [-1.541, 4.435, -7.879], [-4.616, -0.887, -7.879], [-3.074, 1.773, -7.879], [-4.614, 0.886, -7.244], [-3.077, 3.55, -7.244], [-1.538, 0.885, -7.244], [-1.538, 0.887, -5.35], [-3.076, -1.777, -5.35], [-4.614, 0.887, -5.35], [-4.614, -0.889, -4.724], [-1.538, 4.438, -4.724], [-3.076, 1.775, -4.724], [-4.614, -0.888, -2.836], [-1.538, 4.44, -2.836], [-3.076, 1.776, -2.836], [-3.076, 0.0, -2.205], [0.0, 0.0, -2.205], [-1.538, 2.664, -2.205], [-3.076, 0.0, -0.312], [0.0, 0.0, -0.312], [-1.538, 2.664, -0.312], [-4.614, -0.888, 0.312], [-1.538, 4.44, 0.312], [-3.076, 1.776, 0.312], [-4.614, -0.888, 2.199], [-1.538, 4.44, 2.199], [-3.076, 1.776, 2.199], [-1.538, 0.888, 2.83], [-3.076, -1.776, 2.83], [-4.614, 0.888, 2.83], [-1.537, 0.888, 4.732], [-3.076, -1.774, 4.732], [-4.613, 0.89, 4.732], [-4.615, -0.884, 5.346], [-1.539, 4.438, 5.346], [-3.072, 1.778, 5.345], [-3.069, 1.778, 7.248], [-4.615, -0.881, 7.248], [-1.54, 4.436, 7.249], [-3.075, 0.002, 7.853], [-4.612, 2.666, 7.847], [-1.537, 2.666, 7.891], [-4.614, 2.666, 9.738], [-3.078, 0.003, 9.748], [-1.539, 2.666, 9.825], [-4.573, -0.918, 10.383], [-3.124, 1.758, 10.383], [-1.532, -0.833, 10.384], [-3.074, 0.002, 12.209], [-1.54, 2.662, 12.328], [-4.612, 2.663, 12.932], [-2.305, 3.986, 14.61], [-0.008, 2.67, 14.614], [-2.29, 1.342, 14.618], [-4.609, 2.666, 16.195], [-3.074, -0.0, 16.767], [-1.534, 2.668, 17.249], [-3.873, -1.383, 18.871], [-1.471, 0.007, 18.874], [-3.867, 1.389, 18.874], [-1.535, 2.669, 20.488], [-3.07, 0.002, 20.989], [-4.611, 2.668, 21.48], [-2.273, 3.947, 23.096], [-0.065, 2.67, 23.098], [-2.276, 1.389, 23.1], [-4.612, 2.672, 24.742], [-3.074, 0.009, 25.189], [-1.533, 2.674, 25.777]]}, "structure_relaxed_in_r2scan": {"lattice_angstrom": [[0.0, 5.327, 0.0], [-4.614, -2.664, 0.0], [-1.54, -2.655, 41.489]], "species": ["Re", "Re", "Re", "Sc", "Si", "Si", "C", "C", "C", "Si", "Si", "Si", "C", "C", "C", "Si", "Si", "Si", "C", "C", "C", "Si", "Si", "Si", "C", "C", "C", "Si", "Si", "Si", "C", "C", "C", "Si", "Si", "Si", "C", "C", "C", "Si", "Si", "Si", "C", "C", "C", "Si", "Si", "Si", "C", "C", "C", "Si", "Si", "Si", "C", "C", "C", "Si", "Si", "Si", "Re", "Sc", "Sc", "Re", "Re", "Re", "Sc", "Re", "Sc", "Re", "Re", "Re", "Sc", "Re", "Sc", "Re", "Re", "Re", "Sc", "Re", "Sc"], "cartesian_positions_angstrom": [[-2.319, 1.308, -14.144], [-4.588, -0.001, -14.139], [-2.322, -1.31, -14.14], [-4.621, 2.65, -12.699], [-1.54, 2.661, -12.238], [-3.076, 0.0, -12.2], [-4.615, 2.662, -10.398], [-1.537, 2.663, -10.374], [-3.076, -0.0, -10.354], [-1.506, 4.455, -9.765], [-3.107, 1.796, -9.765], [-4.616, -0.926, -9.766], [-1.543, 4.438, -7.872], [-4.612, -0.884, -7.873], [-3.074, 1.772, -7.872], [-4.616, 0.889, -7.246], [-3.077, 3.548, -7.246], [-1.535, 0.888, -7.246], [-1.539, 0.885, -5.348], [-3.078, -1.774, -5.348], [-4.611, 0.888, -5.348], [-4.616, -0.888, -4.727], [-1.538, 4.437, -4.727], [-3.075, 1.777, -4.727], [-4.614, -0.888, -2.836], [-1.538, 4.44, -2.836], [-3.076, 1.776, -2.836], [-3.076, 0.0, -2.205], [0.0, 0.0, -2.205], [-1.538, 2.664, -2.205], [-3.076, 0.0, -0.312], [0.0, 0.0, -0.312], [-1.538, 2.664, -0.312], [-4.614, -0.888, 0.312], [-1.538, 4.44, 0.312], [-3.076, 1.776, 0.312], [-4.614, -0.888, 2.199], [-1.538, 4.44, 2.199], [-3.076, 1.776, 2.199], [-1.538, 0.888, 2.83], [-3.076, -1.776, 2.83], [-4.614, 0.888, 2.83], [-1.539, 0.885, 4.728], [-3.078, -1.774, 4.728], [-4.61, 0.889, 4.727], [-4.618, -0.885, 5.347], [-1.538, 4.434, 5.346], [-3.071, 1.778, 5.348], [-3.065, 1.776, 7.242], [-4.618, -0.882, 7.241], [-1.542, 4.435, 7.24], [-3.077, -0.0, 7.854], [-4.613, 2.663, 7.843], [-1.537, 2.666, 7.907], [-4.613, 2.664, 9.714], [-3.076, 0.0, 9.75], [-1.538, 2.663, 9.831], [-4.561, -0.933, 10.405], [-3.142, 1.752, 10.405], [-1.524, -0.82, 10.406], [-3.076, 0.0, 12.297], [-1.54, 2.664, 12.308], [-4.615, 2.667, 13.02], [-2.296, 3.967, 14.607], [-0.036, 2.678, 14.607], [-2.287, 1.36, 14.608], [-4.616, 2.667, 16.181], [-3.081, -0.001, 16.719], [-1.543, 2.662, 17.255], [-3.876, -1.378, 18.842], [-1.491, -0.004, 18.843], [-3.88, 1.376, 18.842], [-1.541, 2.667, 20.436], [-3.077, 0.007, 20.946], [-4.611, 2.68, 21.497], [-2.282, 3.971, 23.077], [-0.042, 2.68, 23.077], [-2.286, 1.38, 23.079], [-4.612, 2.677, 24.69], [-3.079, 0.006, 25.273], [-1.537, 2.676, 25.716]]}}], "notes_on_the_results": {"notes": ["the search could add or remove atoms at the chemical potentials given, as if from a reservoir, and the interface energy includes what that gained; had the two crystals been their only source, with pure elements left over, the same cells would give 1.12 J/m², or less if those elements reacted in turn"]}, "run_times": ["structure search with the learned potential PET-MAD (81 atoms): 657 s on 16 vCPUs (AMD EPYC).", "r²SCAN relaxation in our DFT code (81 atoms): 369 s on 16 vCPUs (Intel Xeon).", "r²SCAN single point in our DFT code (81 atoms): 318 s on 16 vCPUs (Intel Xeon)."]}